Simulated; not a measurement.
{"formula": "Na4(BrO3)(ClO3)3", "space_group": "R3", "property": "band gap", "method": {"name": "HSE06, without phonons or spin–orbit coupling, but for the values that name the coupling", "program": "dft"}, "notes": ["Coordinates of k are in the reciprocal axes of the conventional cell."], "values": {"band_gap_eV": 6.8, "gap_type": "direct", "valence_top_at": "zone-boundary point k = (0.5, 0, 0.5)", "conduction_bottom_at": "zone-boundary point k = (0.5, 0, 0.5)", "least_direct_gap_eV": 6.8, "band_gap_with_spin_orbit_eV": 6.71}, "structure": {"cell": {"a": 9.342, "c": 11.306}, "sites": [["Na", "3a", 0, 0, 0], ["Na", "9b", 0.0523, 0.4553, 0.092], ["Br", "3a", 0, 0, 0.6643], ["Cl", "9b", 0.1109, 0.721, 0.872], ["O", "9b", 0.0057, 0.8004, 0.8652], ["O", "9b", 0.1619, 0.7312, 0.9983], ["O", "9b", 0.1715, 0.4356, 0.8027], ["O", "9b", 0.1788, 0.0407, 0.6043]], "relaxed_in": "r²SCAN", "starting_structure": "a calculated one from the Materials Project"}, "ground_state": {"method": "r²SCAN", "program": "dft", "energy_above_hull_meV_per_atom": 125, "band_gap_eV": 5.57, "magnetic_order": "none"}, "notes_on_the_results": {"notes": ["The gap with spin–orbit coupling is HSE06's, less the 0.09 eV that the coupling takes from the gap in r²SCAN on this structure."], "on_the_method": {"known_error": "In our tests on 19 crystals other than halides to which it gave over 6 eV, HSE06 missed the measured gap, mostly an edge of absorption, by 0.65 eV on average, and was usually too narrow."}}, "run_times": {"this_property": ["HSE06 single point with band energies (20 atoms, 3×3×3 k-mesh, bands at 3 k-points): 79 s on 16 vCPUs (Intel Xeon).", "r²SCAN+SOC single point with band energies (20 atoms, 32 k-points, with a search for the band edges over many further k-points): 51 s on 16 vCPUs (Intel Xeon).", "Together these used 35 vCPU-minutes.", "Of these, the runs added for a study of the band edges with spin–orbit coupling (methods run: r²SCAN+SOC) used 14 vCPU-minutes.", "A calculation may also rest on runs that weren't added for it."]}}